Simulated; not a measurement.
{"formula": "Zn3(BO3)2", "space_group": "C2/c", "property": "electric field gradients and quadrupole couplings", "method": {"name": "r²SCAN", "program": "dft", "known_error": "In our tests on 74 crystals, 83 quadrupole couplings of various elements lay typically 10% from the measured ones, and within 25% four times in five, though small ones can be far off."}, "notes": ["The gradients are for atoms at rest. Vzz is the tensor's principal value of largest size. A coupling is the size of eQVzz/h, for the isotope's tabulated quadrupole moment Q (Stone, IAEA, INDC(NDS)-0833, 2021). A site's number counts its element's sites in the structure's order.", "The remaining notes are on the crystal's structure and ground state.", "The gap in r²SCAN is typically 20 to 30% too narrow, by our tests."], "caution": "Some of these results are doubtful; see the notes after them.", "structure": {"cell": {"a": 23.779, "b": 5.034, "c": 8.407, "beta": 103.23}, "sites": [["Zn", "8f", 0.0499, 0.1754, 0.1771], ["Zn", "8f", 0.1271, 0.3166, 0.8795], ["Zn", "8f", 0.2091, 0.3081, 0.211], ["B", "8f", 0.0654, 0.3231, 0.538], ["B", "8f", 0.1871, 0.1851, 0.5196], ["O", "8f", 0.0364, 0.1977, 0.3994], ["O", "8f", 0.0805, 0.1812, 0.6812], ["O", "8f", 0.0811, 0.4131, 0.0404], ["O", "8f", 0.1629, 0.3244, 0.3788], ["O", "8f", 0.1843, 0.0876, 0.0199], ["O", "8f", 0.2153, 0.3154, 0.6596]], "relaxed_in": "r²SCAN", "starting_structure": "a measured one from the Crystallography Open Database"}, "values": {"sites": {"Zn1": {"Vzz_1e21_V_per_m2": 6.38, "asymmetry": 0.38, "isotope": "67Zn", "quadrupole_coupling_size_MHz": 18.8, "highest_NQR_line_MHz": 5.5}, "Zn2": {"Vzz_1e21_V_per_m2": -4.52, "asymmetry": 0.61, "isotope": "67Zn", "quadrupole_coupling_size_MHz": 13.3, "highest_NQR_line_MHz": 3.76}, "Zn3": {"Vzz_1e21_V_per_m2": -2.93, "asymmetry": 0.59, "isotope": "67Zn", "quadrupole_coupling_size_MHz": 8.64, "highest_NQR_line_MHz": 2.44}, "B1": {"Vzz_1e21_V_per_m2": 2.78, "asymmetry": 0.09, "Vzz_axis": "at 89° to its shortest bond (to O)", "isotope": "11B", "quadrupole_coupling_size_MHz": 2.73, "highest_NQR_line_MHz": 1.37}, "B2": {"Vzz_1e21_V_per_m2": 2.66, "asymmetry": 0.03, "Vzz_axis": "at 88° to its shortest bond (to O)", "isotope": "11B", "quadrupole_coupling_size_MHz": 2.61, "highest_NQR_line_MHz": 1.31}, "O1": {"Vzz_1e21_V_per_m2": -8.64, "asymmetry": 0.41, "isotope": "17O", "quadrupole_coupling_size_MHz": 5.35, "highest_NQR_line_MHz": 1.55}, "O2": {"Vzz_1e21_V_per_m2": 5.15, "asymmetry": 0.83, "isotope": "17O", "quadrupole_coupling_size_MHz": 3.19, "highest_NQR_line_MHz": 0.867}, "O3": {"Vzz_1e21_V_per_m2": -9.06, "asymmetry": 0.17, "isotope": "17O", "quadrupole_coupling_size_MHz": 5.61, "highest_NQR_line_MHz": 1.67}, "O4": {"Vzz_1e21_V_per_m2": -8.12, "asymmetry": 0.44, "isotope": "17O", "quadrupole_coupling_size_MHz": 5.03, "highest_NQR_line_MHz": 1.46}, "O5": {"Vzz_1e21_V_per_m2": 6.32, "asymmetry": 0.54, "isotope": "17O", "quadrupole_coupling_size_MHz": 3.91, "highest_NQR_line_MHz": 1.12}, "O6": {"Vzz_1e21_V_per_m2": -6.68, "asymmetry": 0.81, "isotope": "17O", "quadrupole_coupling_size_MHz": 4.13, "highest_NQR_line_MHz": 1.13}}}, "ground_state": {"method": "r²SCAN", "program": "dft", "energy_above_hull_meV_per_atom": 28, "magnetic_order": "none"}, "notes_on_the_results": {"notes": ["By Löwdin's projections, B1's p orbital along the axis of Vzz holds 0.54 electrons, and the two across it 0.64 each on average; B2's p orbital along the axis of Vzz holds 0.54 electrons, and the two across it 0.63 each on average. These counts move charge from anions to cations, so they compare only between sites with like neighbours, and to about 0.03 electron. In our tests an imbalance of under 0.2 electron followed the gradient poorly.", "Where the asymmetry is near 1, Vzz's sign and axis say little."]}, "run_times": {"this_property": ["r²SCAN single point with electric field gradients (44 atoms, 100 k-points): 15 s on 16 vCPUs (AMD EPYC).", "r²SCAN single point (44 atoms, 100 k-points): 31 s on 16 vCPUs (AMD EPYC).", "Together these used 12 vCPU-minutes."]}}